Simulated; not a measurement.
{"formula": "Nd(IO3)3", "space_group": "P2_1/c", "property": "point defect", "of": {"defect": "F on O's site", "site": ["O", "4e", 0.1349, 0.5975, 0.4911]}, "method": {"name": "HSE06 supercell at one k-point, with the atoms held where r²SCAN left them after a search in PBEsol, and corrected for its size", "program": "VASP 6.6.1, with our DFT code for the band gap and the permittivities, and pydefect 0.10.1 for the correction"}, "notes": ["Only the nearest neighbours are listed, so longer bonds may be left out.", "The remaining notes are on the crystal's structure and ground state.", "Nd is calculated as trivalent, with its 4f electrons held in the core, so their moment and levels are left out. Its PAW file is pslibrary's, regenerated with an added f projector that was set by agreement with VASP.", "The gap in r²SCAN is usually too narrow, but the 4f levels that are left out, above all Pr's and Tb's, can really lie inside a wide gap, and make the real one narrower still.", "The ground state's values with spin–orbit coupling are our DFT code's without it, plus the changes that VASP finds in r²SCAN, since our DFT code can't add it with our PAW files that hold 4f electrons in the core."], "caution": "Some of these results are doubtful; see the notes after them.", "structure": {"cell": {"a": 8.866, "b": 5.947, "c": 16.839, "beta": 114.56}, "sites": [["Nd", "4e", 0.1396, 0.2313, 0.0996], ["I", "4e", 0.0703, 0.1863, 0.3507], ["I", "4e", 0.3591, 0.6393, 0.5225], ["I", "4e", 0.4168, 0.5916, 0.801], ["O", "4e", 0.0609, 0.0528, 0.703], ["O", "4e", 0.0931, 0.0894, 0.458], ["O", "4e", 0.0952, 0.609, 0.67], ["O", "4e", 0.1349, 0.5975, 0.4911], ["O", "4e", 0.3338, 0.5892, 0.8829], ["O", "4e", 0.3428, 0.1834, 0.2548], ["O", "4e", 0.3595, 0.0859, 0.9471], ["O", "4e", 0.3702, 0.5003, 0.1329], ["O", "4e", 0.4028, 0.0304, 0.1194]], "relaxed_in": "r²SCAN", "starting_structure": "a calculated one from the Materials Project"}, "values": {"host_band_gap_eV": 4.91, "stable_charges": [1, -1], "transition_levels": [{"charges": "+1/-1", "above_valence_band_eV": 2.64, "below_conduction_band_eV": 2.26}]}, "ground_state": {"method": "r²SCAN", "program": "our DFT code", "energy_above_hull_meV_per_atom": 0, "magnetic_order_without_4f_moments": "none"}, "notes_on_the_results": {"notes": ["Charges from +1 to −1 were calculated, in a supercell of 104 atoms whose images lie 10.7 Å apart. There, at one mean-value k-point, away from Γ, VASP relaxed twelve defect structures with PBEsol, and then, with r²SCAN, the best at each charge that the defect held. A relaxation stops, often at its first step in the second functional, once it is predicted to gain under 4 meV more in the first or 8 meV in the second, and that gain is counted. One that runs out of steps may have up to 50 meV left. The size correction (after Kumagai and Oba) uses a static permittivity of 8.8 to 15.2 by axis. Of three sites it is on the one that is lowest at a charge of +1, by 0.13 and 0.26 eV in PBEsol. Its other charges were started only there, and on another site its levels may differ. Of the nine sites that O has, only three were calculated.", "VASP then ran HSE06 on three of the defect's structures and on the perfect cell, with the atoms held. Those are the states that were stable in r²SCAN or might become so, and the hybrid hasn't tested any other charge. The valence-band top is the perfect cell's highest level, moved by r²SCAN's step from its k-point to the true top, and the gap of 4.9 eV is HSE06's by our DFT code. These values leave out spin–orbit coupling, which narrows the ground state's gap by 0.09 eV. The 4f electrons of Nd are held in the core, so any band edge, level or trapping that they would bring is left out.", "As the Fermi level rises through the gap, the defect's charge goes from +1 to −1. (+1/−1) lies 2.64 eV above the valence-band top and 2.26 eV below the conduction-band bottom. It takes more than one electron at once (negative U), and there the charge 0 lies 0.16 eV higher.", "Counting from the valence-band top, the study from r²SCAN's energies, in the same gap, has (+1/−1) at 2.72 eV.", "At a charge of +1, it has 1 I at 2.14 Å, 2 Nd at 2.40 to 2.77 Å and 1 O at 2.55 Å, where O had 1 I at 1.85 Å, 2 Nd at 2.41 to 2.66 Å and 1 O at 2.57 Å. At a charge of −1, it has 2 Nd at 2.27 to 2.36 Å, 3 O at 2.52 to 2.73 Å and 1 I at 2.71 Å, where O had 1 I at 1.85 Å and 2 Nd at 2.41 to 2.66 Å, and lies 0.6 Å off the site, and one O atom has moved 0.9 Å away from the defect's site.", "HSE06 often makes so wide a gap too narrow, by a few tenths of an eV or, in the widest, by over 2 eV, so levels may lie further from one edge or both than is given, and one just inside the true gap may be missed."], "on_the_method": {"known_error": "Twenty donors' levels were 0.13 eV from measured ones on average, but the eight deeper than 0.1 eV were 0.3 off and the worst 1.2."}}, "run_times": {"this_property": ["Our DFT code, r²SCAN single point (52 atoms, 12 k-points): 10 s on 16 vCPUs (AMD EPYC).", "Our DFT code, HSE06 single point with band energies (52 atoms, 8 k-points, bands at 2 k-points): 5.0 min on 32 vCPUs (Intel Xeon).", "Our DFT code, r²SCAN single point with band energies (52 atoms, 30 k-points, bands at 4 k-points): 18 s on 16 vCPUs (Intel Xeon).", "Our DFT code, r²SCAN DFPT Γ-point phonons, permittivity and Born charges with their ground state (52 atoms, 12 k-points, 48-point k-mesh for the field's response in a reduced basis): 86 min on 16 vCPUs (AMD EPYC).", "pydefect, finite-size charge corrections, 13 runs: 2 to 4 s each on 4 vCPUs (AMD EPYC), summing to 36 s.", "Its runs, timed or not, include those on the perfect crystal, and the semilocal search for the defect's structures."]}}